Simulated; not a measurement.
{"formula": "La3Cu9Zn2", "space_group": "Immm", "property": "electric field gradients and quadrupole couplings", "method": {"name": "r²SCAN", "program": "dft", "known_error": "In our tests on 74 crystals, 83 quadrupole couplings of various elements lay typically 10% from the measured ones, and within 25% four times in five, though small ones can be far off."}, "notes": ["The gradients are for atoms at rest. Vzz is the tensor's principal value of largest size. A coupling is the size of eQVzz/h, for the isotope's tabulated quadrupole moment Q (Stone, IAEA, INDC(NDS)-0833, 2021). A site's number counts its element's sites in the structure's order."], "caution": "Some of these results are doubtful; see the notes after them.", "structure": {"cell": {"a": 4.264, "b": 8.856, "c": 12.755}, "sites": [["La", "2a", 0, 0, 0], ["La", "4i", 0, 0, 0.2979], ["Cu", "2d", 0.5, 0, 0.5], ["Cu", "8l", 0, 0.2841, 0.1204], ["Cu", "8l", 0, 0.3506, 0.3308], ["Zn", "4h", 0, 0.2012, 0.5]], "relaxed_in": "r²SCAN", "starting_structure": "a calculated one from the Alexandria database"}, "values": {"sites": {"La1": {"Vzz_1e21_V_per_m2": 2.54, "asymmetry": 0.34, "isotope": "139La", "quadrupole_coupling_size_MHz": 12.6, "highest_NQR_line_MHz": 2.68}, "La2": {"Vzz_1e21_V_per_m2": 5.07, "asymmetry": 0.3, "isotope": "139La", "quadrupole_coupling_size_MHz": 25.3, "highest_NQR_line_MHz": 5.36}, "Cu1": {"Vzz_1e21_V_per_m2": -1.58, "asymmetry": 0.02, "Vzz_axis": "along b", "isotope": "63Cu", "quadrupole_coupling_size_MHz": 8.43, "highest_NQR_line_MHz": 4.21}, "Cu2": {"Vzz_1e21_V_per_m2": 6.15, "asymmetry": 0.05, "Vzz_axis": "at 70° to its shortest bond (to Cu)", "isotope": "63Cu", "quadrupole_coupling_size_MHz": 32.7, "highest_NQR_line_MHz": 16.4}, "Cu3": {"Vzz_1e21_V_per_m2": -2.05, "asymmetry": 0.61, "Vzz_axis": "at 58° to its shortest bond (to Cu)", "isotope": "63Cu", "quadrupole_coupling_size_MHz": 10.9, "highest_NQR_line_MHz": 5.78}, "Zn": {"Vzz_1e21_V_per_m2": 4.4, "asymmetry": 0.2, "isotope": "67Zn", "quadrupole_coupling_size_MHz": 13.0, "highest_NQR_line_MHz": 3.87}}}, "ground_state": {"method": "r²SCAN", "program": "dft", "energy_above_hull_meV_per_atom": 33, "magnetic_order": "none"}, "notes_on_the_results": {"notes": ["By Löwdin's projections, Cu1's d orbitals hold 9.78 electrons, and dxy + dx²−y² − (dxz + dyz)/2 − dz² is 0.00, with z along the axis of Vzz; Cu2's d orbitals hold 9.75 electrons, and dxy + dx²−y² − (dxz + dyz)/2 − dz² is +0.02, with z along the axis of Vzz; Cu3's d orbitals hold 9.74 electrons, and dxy + dx²−y² − (dxz + dyz)/2 − dz² is 0.00, with z along the axis of Vzz. These counts move charge from anions to cations, so they compare only between sites with like neighbours, and to about 0.03 electron. A positive imbalance makes Vzz more positive, but uneven p orbitals, which aren't counted, often outweigh it.", "At La1, La2 and Zn, a coarser mesh of k-points may change the gradient by up to a quarter, or by 0.04 × 10²¹ V/m² where it is small."]}, "run_times": {"this_property": ["r²SCAN single point with electric field gradients, 2 runs (14 atoms): 11 s (400 k-points) and 24 s (768 k-points) on 16 vCPUs (AMD EPYC).", "r²SCAN single point (14 atoms, 400 k-points): 14 s on 16 vCPUs (AMD EPYC).", "Together these used 13 vCPU-minutes."]}}